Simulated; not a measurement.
{"formula": "La2HfRh3As4", "space_group": "P-4m2", "property": "relaxed structure and formation energy", "method": {"name": "r²SCAN", "program": "dft", "known_error": "On compounds other than oxides and halides in our tests, it missed measured formation enthalpies by 0.06 eV per atom and volumes by 1.6% on average. Its competing phases and elements may have used any of our builds. Put on one zero, their energies agreed within 0.13 meV per atom in nine of ten, but about one magnetic run in fifty ended in another state."}, "notes": ["A learned potential took the relaxation's first steps, and DFT finished it. No distortion of lower symmetry was looked for, except any that an order of spins or orbitals brings, so the crystal may be unstable against one.", "The values with spin–orbit coupling rest on a further run, with no atom moved. All the others leave it out.", "The hull is built from a list of measured and predicted phases of these elements, in the same method. Most of those were relaxed by a learned potential and then loosely by DFT, which in a few left the potential's cell as it was.", "In our tests the cohesive energies of 22 transition metals missed by 0.4 eV per atom on average, and a compound carries its elements' errors in proportion.", "The states at the Fermi level are averaged over about 0.1 eV.", "A label such as Rh1 counts that element's sites, in the structure's order.", "Our list of phases has no other structure of this formula, so none was compared."], "values": {"formation_energy_eV_per_atom": -1.101, "energy_above_hull_meV_per_atom": 121, "cohesive_energy_eV_per_atom": 5.3, "band_gap_eV": 0.0, "states_at_fermi_level_per_eV_per_atom": 0.28, "unenhanced_sommerfeld_coefficient_mJ_per_K2_per_mol_of_atoms": 0.67, "density_g_per_cm3": 8.99, "volume_Å3_per_atom": 19.66, "magnetic_order": "none", "formation_energy_with_spin_orbit_eV_per_atom": -1.1, "band_gap_with_spin_orbit_eV": 0.0, "states_at_fermi_level_with_spin_orbit_per_eV_per_atom": 0.28, "dimensions_of_bonding": 3, "is_polar": false, "nearest_neighbours_Å": {"Rh–As": 2.45, "Hf–As": 2.67, "La–As": 3.22}, "neighbours": {"La": "8 As (4 at 3.22 and 4 at 3.33 Å), 7 Rh (4 at 3.31, 1 at 3.51 and 2 at 3.58 Å) and 2 Hf at 3.58 Å", "Hf": "4 As at 2.67 Å, 4 Rh at 3.07 Å and 4 La at 3.58 Å [HfAs₄ tetrahedron]", "Rh1": "4 As at 2.67 Å, 4 Hf at 3.07 Å and 4 La at 3.58 Å [RhAs₄ tetrahedron]", "Rh2": "5 As (4 at 2.45 and 1 at 2.53 Å) and 5 La (4 at 3.31 and 1 at 3.51 Å) [distorted RhAs₅ square pyramid]", "As1 and As2": "4 Rh at 2.45 Å and 4 La at 3.22 Å", "As3": "3 Rh (1 at 2.53 and 2 at 2.67 Å), 2 Hf at 2.67 Å and 4 La at 3.33 Å"}, "shortest_distances_of_other_pairs_Å": {"Rh–Rh": 3.82}, "lowest_mixture_of_other_formulas": [{"formula": "LaRh2As2", "space_group": "P4/nmm", "share_of_atoms": 0.5, "formation_energy_eV_per_atom": -1.066, "structure_is_from": "the Materials Project"}, {"formula": "HfRhAs", "space_group": "F-43m", "share_of_atoms": 0.3, "formation_energy_eV_per_atom": -1.073, "structure_is_from": "Alexandria"}, {"formula": "LaAs", "space_group": "Fm-3m", "share_of_atoms": 0.2, "formation_energy_eV_per_atom": -1.838, "structure_is_from": "the Materials Project"}], "energy_above_that_mixture_meV_per_atom": 121}, "structure": {"cell": {"a": 4.34, "c": 10.442}, "sites": [["La", "2g", 0, 0.5, 0.2725], ["Hf", "1a", 0, 0, 0], ["Rh", "1b", 0.5, 0.5, 0], ["Rh", "2g", 0, 0.5, 0.6091], ["As", "1c", 0.5, 0.5, 0.5], ["As", "1d", 0, 0, 0.5], ["As", "2g", 0, 0.5, 0.8517]], "relaxed_in": "r²SCAN", "before_relaxation": {"source": "a calculated one from the Alexandria database", "space_group": "P-4m2", "cell": {"a": 4.34, "c": 10.578}, "sites": [["La", "2g", 0, 0.5, 0.2712], ["Hf", "1a", 0, 0, 0], ["Rh", "1b", 0.5, 0.5, 0], ["Rh", "2g", 0, 0.5, 0.6137], ["As", "1c", 0.5, 0.5, 0.5], ["As", "1d", 0, 0, 0.5], ["As", "2g", 0, 0.5, 0.8516]]}}, "notes_on_the_results": {"notes": ["Through its 8 As, La shares faces with 4 La and 5 Rh, edges with 4 La, 2 Hf and 2 Rh, and corners with 4 La, 4 Hf and 8 Rh. Through its 4 As, Hf shares edges with 4 La and 4 Rh, and corners with 8 La, 4 Hf (Hf–As–Hf 109°) and 4 Rh. Through its 4 As, Rh1 shares edges with 4 La and 4 Hf, and corners with 8 La and 8 Rh (Rh–As–Rh 109 to 126°). Through its 5 As, Rh2 shares faces with 5 La, edges with 4 Rh, and corners with 4 La, 2 Hf and 6 Rh (Rh–As–Rh 125 to 126°).", "The formation energy is relative to double hcp La, hcp Hf, fcc Rh and black As (not its usual form).", "No lower state came from starting with parallel spins."]}, "run_times": {"relaxation_and_ground_state": ["The learned potential PET-MAD, first guess at the structure, which DFT may not use (10 atoms): 12 s on 4 vCPUs (AMD EPYC).", "r²SCAN single point, 5 runs (10 atoms): from 17 s (192 k-points, light settings) to 33 s (432 k-points) on 4 vCPUs (Intel Xeon), summing to 2.2 min.", "r²SCAN relaxation (10 atoms, 196 k-points, 5 steps): 42 s on 4 vCPUs (Intel Xeon).", "r²SCAN single point with band energies (10 atoms, 256 k-points, bands at 115 k-points): 22 s on 16 vCPUs (Intel Xeon).", "r²SCAN single point with density of states (10 atoms, 147 k-points, 1,176-point k-mesh for the density of states): 14 s on 16 vCPUs (Intel Xeon).", "r²SCAN+SOC single point with density of states (10 atoms, 147 k-points, 1,176-point k-mesh for the density of states): 67 s on 16 vCPUs (Intel Xeon).", "Together these used 40 vCPU-minutes."]}}